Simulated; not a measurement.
{"material": "amorphous Hf₅₇Si₂₆Al₁₇ oxide", "family": "amorphous high-κ oxides", "design": {"base": "Hf", "second": "Si", "second_percent": 26, "third": "Al", "third_percent": 17, "fourth": null, "fourth_percent": 0, "nitrogen": 0}, "nominal_atomic_percent": {"Al": 5.83, "Hf": 19.55, "O": 65.69, "Si": 8.92}, "method": "One cell of this glass, which learned potentials quenched from the melt and DFT then relaxed. One cell's values scatter about the glass's. Springs kept the hot anions from pairing. So fast a quench leaves more disorder than a real glass has, and the composition may really crystallise or unmix. VASP then calculated the cells in r²SCAN+rVV10 at one k-point, without spin. A cell counts as relaxed if no force is over 0.15 eV/Å. A learned potential proposes how the ions follow a strain or a field, and directions in which it slides are pinned. That can leave one cell's modulus a fifth too high. The moduli are Voigt's averages, an upper bound. Neighbours are counted within 1.32 times the cation's usual distance to its three nearest anions, and their means are over the cations. The mean bond length averages each kind of bond's median. The formation energy is from the elements' crystals and molecules, whose runs had their own cutoff and k-meshes, with no correction. The electrons' responses are plain r²SCAN's. The spectrum is of independent electrons on a finer mesh, with the empty bands raised by HSE06's shift. Tauc's line is fitted where α is 30,000 to 200,000 per cm, and no gap is given where it ends well below the cells' lowest transitions. The index is at 633 nm, from ε∞ in a finite field, with that spectrum's dispersion.", "check_against_measurements": {"summary": "Against measurements on dense films and bulk glasses of oxides and oxynitrides, this method's mean error, and its root-mean-square error in a change, were: density 1% low and 5% (45 cases); Young's modulus 18% low and 21% (29 cases); index 1% high and 3% (34 cases); dielectric constant κ 3% low and 37% (76 cases); Tauc gap 13% low and 23% (31 cases, and 1 with no value). Over amorphous materials of all sorts, they were 1% high and 2% for 50 bond lengths, and 1% high and 13% for 53 coordination numbers. No formation energy or thermal conductivity was compared.", "properties": {"density": {"bar": "met", "least_change_taken_as_resolved": "12%"}, "Young's modulus": {"bar": "missed, with an error in a change of 21% (23% among films), against a bar of 11% and 64% for predicting no change", "least_change_taken_as_resolved": "26%"}, "refractive index": {"bar": "missed, with an error in a change of 4.1% among films, against a bar of 3.5% and 19% for predicting no change", "least_change_taken_as_resolved": "7%"}, "dielectric constant κ": {"bar": "missed, with an error in a change of 37% (45% among films), against a bar of 15% and 90% for predicting no change", "least_change_taken_as_resolved": "57%"}, "Tauc gap": {"bar": "missed, with an error in a change of 23%, against a bar of 9% and 39% for predicting no change", "least_change_taken_as_resolved": "26%"}, "mean bond length": {"bar": "missed, with an error in a change of 2.7% among films, against a bar of 2% and 22% for predicting no change", "least_change_taken_as_resolved": "4%"}, "mean coordination number": {"bar": "missed, with an error in a change of 13% (15% among films), against a bar of 10% and 69% for predicting no change", "least_change_taken_as_resolved": "17%"}}}, "atoms_in_the_cell": {"Al": 6, "Hf": 20, "O": 67, "Si": 9}, "density_g_per_cm3": 6.453, "youngs_modulus_gpa": 113.008, "mean_coordination": 5.286, "mean_bond_length_angstrom": 1.972, "formation_energy_ev_per_atom": -3.407, "bulk_modulus_gpa": 70.274, "shear_modulus_gpa": 45.864, "failures": [], "structure_from_the_learned_potential": {"cubic_cell_side_angstrom": 10.933, "positions_angstrom": {"Al": [[7.532, 8.139, 7.77], [0.927, 9.405, 9.81], [4.706, 8.855, 4.308], [9.808, 5.784, 10.746], [5.053, 0.174, 9.658], [5.808, 10.701, 7.006]], "Hf": [[6.623, 4.007, 3.964], [10.212, 9.132, 4.15], [1.642, 10.588, 6.534], [6.848, 10.396, 0.935], [2.172, 7.227, 5.823], [1.056, 7.351, 2.276], [9.43, 10.344, 7.078], [4.468, 2.11, 1.584], [1.21, 4.307, 3.932], [6.476, 0.432, 4.116], [7.609, 3.874, 0.832], [9.387, 1.229, 3.494], [0.393, 1.349, 8.956], [6.445, 6.878, 0.019], [3.817, 8.136, 8.58], [1.119, 0.166, 1.633], [1.977, 5.07, 0.465], [8.98, 6.294, 2.878], [1.905, 4.865, 7.798], [3.754, 8.53, 0.936]], "O": [[8.373, 4.314, 2.74], [7.186, 2.495, 8.417], [10.927, 7.976, 9.743], [6.91, 0.126, 9.79], [6.731, 1.148, 6.242], [6.579, 3.775, 5.973], [3.193, 6.443, 7.614], [2.618, 0.54, 5.071], [7.977, 2.025, 0.035], [8.943, 10.726, 5.048], [9.675, 3.991, 0.212], [3.626, 2.598, 6.251], [7.01, 8.527, 1.124], [2.246, 1.092, 8.014], [2.728, 1.125, 1.77], [4.801, 1.137, 8.093], [2.464, 6.935, 0.758], [10.721, 2.868, 4.708], [4.876, 6.673, 1.768], [4.599, 7.374, 10.226], [9.551, 5.977, 9.052], [7.449, 9.877, 7.302], [2.475, 5.748, 2.933], [8.821, 7.736, 4.61], [2.578, 2.891, 3.857], [3.728, 4.23, 1.3], [0.412, 3.32, 7.484], [0.935, 3.791, 1.786], [2.572, 8.936, 6.985], [6.835, 7.325, 6.412], [2.641, 9.089, 9.854], [4.759, 1.61, 10.711], [1.319, 5.199, 9.611], [7.099, 7.587, 9.298], [4.949, 9.977, 0.111], [0.168, 6.084, 0.943], [1.793, 5.156, 5.65], [3.184, 3.479, 8.575], [8.398, 6.151, 0.873], [10.82, 1.065, 6.672], [0.556, 0.02, 10.618], [1.104, 8.067, 4.228], [6.17, 3.205, 2.047], [5.026, 9.699, 8.289], [7.21, 6.053, 4.042], [3.896, 7.544, 5.067], [1.641, 9.18, 1.459], [0.756, 2.574, 10.469], [7.669, 2.098, 4.038], [4.911, 1.844, 4.075], [4.819, 4.789, 3.71], [9.332, 8.285, 7.681], [3.979, 9.13, 2.767], [10.087, 8.099, 2.383], [6.439, 4.9, 10.665], [0.039, 9.493, 5.98], [8.151, 10.891, 2.571], [10.749, 5.746, 3.534], [0.568, 6.707, 7.349], [6.457, 8.649, 4.068], [10.355, 1.732, 1.709], [5.68, 0.435, 2.244], [0.076, 10.837, 3.364], [8.889, 2.772, 6.539], [5.151, 10.297, 5.381], [0.387, 10.266, 8.309], [9.251, 0.907, 8.794]], "Si": [[3.445, 1.92, 4.785], [7.21, 7.476, 4.877], [3.552, 2.139, 7.794], [10.457, 2.634, 6.306], [4.088, 5.429, 2.449], [10.819, 3.015, 0.823], [7.832, 1.454, 9.48], [10.386, 7.201, 8.416], [7.287, 2.597, 6.777]]}}, "structure_relaxed_by_dft": {"cubic_cell_side_angstrom": 10.917, "positions_angstrom": {"Al": [[7.508, 8.148, 7.76], [0.924, 9.398, 9.806], [4.678, 8.86, 4.302], [9.804, 5.769, 10.715], [5.056, 0.15, 9.661], [5.792, 10.697, 7.003]], "Hf": [[6.615, 4.003, 3.96], [10.196, 9.125, 4.133], [1.635, 10.57, 6.523], [6.856, 10.356, 0.95], [2.163, 7.213, 5.802], [1.062, 7.335, 2.261], [9.413, 10.336, 7.066], [4.479, 2.089, 1.619], [1.198, 4.308, 3.915], [6.494, 0.402, 4.126], [7.603, 3.874, 0.835], [9.379, 1.251, 3.491], [0.4, 1.346, 8.94], [6.431, 6.861, 0.019], [3.806, 8.116, 8.554], [1.116, 0.16, 1.639], [1.972, 5.038, 0.442], [8.964, 6.304, 2.862], [1.917, 4.853, 7.772], [3.74, 8.508, 0.924]], "O": [[8.375, 4.309, 2.747], [7.17, 2.493, 8.415], [10.9, 7.972, 9.73], [6.913, 0.117, 9.79], [6.702, 1.161, 6.229], [6.578, 3.792, 5.969], [3.194, 6.425, 7.591], [2.612, 0.543, 5.065], [7.973, 2.028, 0.042], [8.911, 10.729, 5.037], [9.666, 3.983, 0.204], [3.639, 2.588, 6.255], [7.017, 8.484, 1.167], [2.25, 1.085, 8.004], [2.714, 1.136, 1.789], [4.804, 1.119, 8.098], [2.468, 6.901, 0.749], [10.704, 2.856, 4.698], [4.87, 6.667, 1.76], [4.595, 7.361, 10.199], [9.537, 5.96, 9.02], [7.432, 9.883, 7.291], [2.463, 5.745, 2.936], [8.795, 7.736, 4.589], [2.575, 2.9, 3.865], [3.712, 4.217, 1.308], [0.418, 3.316, 7.472], [0.926, 3.784, 1.794], [2.57, 8.918, 6.967], [6.816, 7.333, 6.399], [2.638, 9.081, 9.835], [4.754, 1.575, 10.723], [1.304, 5.209, 9.575], [7.108, 7.593, 9.296], [4.961, 9.935, 0.122], [0.167, 6.059, 0.944], [1.778, 5.146, 5.643], [3.191, 3.476, 8.579], [8.386, 6.128, 0.857], [10.814, 1.059, 6.666], [0.56, 0.035, 10.604], [1.097, 8.057, 4.214], [6.168, 3.2, 2.051], [5.033, 9.669, 8.284], [7.177, 6.064, 4.012], [3.896, 7.526, 5.05], [1.635, 9.163, 1.429], [0.779, 2.589, 10.45], [7.65, 2.093, 4.026], [4.907, 1.834, 4.059], [4.808, 4.777, 3.708], [9.31, 8.282, 7.663], [3.943, 9.115, 2.764], [10.075, 8.09, 2.365], [6.408, 4.882, 10.66], [0.032, 9.486, 5.965], [8.159, 10.873, 2.562], [10.722, 5.748, 3.536], [0.575, 6.722, 7.329], [6.444, 8.682, 4.064], [10.337, 1.724, 1.697], [5.684, 0.415, 2.253], [0.076, 10.829, 3.361], [8.876, 2.75, 6.533], [5.125, 10.288, 5.386], [0.387, 10.251, 8.297], [9.243, 0.916, 8.782]], "Si": [[3.448, 1.921, 4.783], [7.184, 7.48, 4.859], [3.559, 2.131, 7.801], [10.443, 2.625, 6.3], [4.076, 5.422, 2.448], [10.807, 3.006, 0.817], [7.824, 1.451, 9.472], [10.365, 7.197, 8.394], [7.269, 2.603, 6.773]]}}, "run_times": ["melt and quench on the learned potential PET-MAD-S 1.6 (with VASP's single points, to correct its pressure), 6 runs (99 to 102 atoms): 5,578 to 7,244 s each on 4 vCPUs (AMD EPYC).", "r²SCAN+rVV10 relaxation in VASP, 6 runs (99 to 102 atoms): 221 to 724 s each on 16 vCPUs (AMD EPYC, Intel Xeon).", "r²SCAN response to a field in VASP, 4 runs (99 to 102 atoms): 1,252 to 2,343 s each on 16 vCPUs (AMD EPYC).", "r²SCAN+rVV10 force constants in VASP, 4 runs (99 to 102 atoms): 598 to 960 s each on 16 vCPUs (AMD EPYC).", "r²SCAN+rVV10 elastic constants in VASP, 6 runs (99 to 102 atoms): 812 to 1,146 s each on 16 vCPUs (AMD EPYC, Intel Xeon).", "HSE06 levels in VASP, 4 runs (99 to 102 atoms): 157 to 244 s each on 16 vCPUs (AMD EPYC, Intel Xeon).", "r²SCAN optical spectrum in VASP, 4 runs (99 to 102 atoms): 446 to 783 s each on 16 vCPUs (AMD EPYC, Intel Xeon)."]}